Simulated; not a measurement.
{"formula": "LiTaO3", "space_group": "Pnma", "property": "point defect", "of": {"defect": "interstitial H"}, "method": {"name": "DD-RSH-CAM supercell at one k-point, with the atoms held where r²SCAN left them after a search in PBEsol, and corrected for its size", "program": "VASP 6.6.1, with our DFT code for the band gap and the permittivities, and pydefect 0.10.1 for the correction", "known_error": "Hydrogen's levels were 0.13 eV from measured ones on average in eight semiconductors, though in wide gaps it came out deep where a shallow state is also seen."}, "notes": ["Charges from +1 to −1 were calculated, in a supercell of 80 atoms whose images lie 9.9 Å apart. There, at one mean-value k-point, away from Γ, VASP relaxed twelve defect structures with PBEsol, and then, with r²SCAN, the best at each charge that the defect held. A relaxation stops, often at its first step in the second functional, once it is predicted to gain under 4 meV more in the first or 8 meV in the second, and that gain is counted. One that runs out of steps may have up to 50 meV left. The size correction (after Kumagai and Oba) uses a static permittivity of 19 to 76 by axis.", "VASP then ran DD-RSH-CAM on three of the defect's structures and on the perfect cell, with the atoms held. Those are the states that were stable in r²SCAN or might become so, and the hybrid hasn't tested any other charge. The valence-band top is the perfect cell's highest level, moved by r²SCAN's step from its k-point to the true top, and the gap of 5.4 eV is DD-RSH-CAM's by our DFT code. These values leave out spin–orbit coupling, which hardly changes the ground state's gap. DD-RSH-CAM's share of exact exchange falls from 100% at short range to 22% at long range, which is the inverse of the crystal's electronic permittivity, and is half way between at 0.3 Å. Where a band edge is made of d levels whose shell isn't full, DD-RSH-CAM's gap can be far too wide: by 1 to 3 eV in the monoxides from MnO to NiO (Liu et al., 2020, J. Phys.: Condens. Matter 32, 015502). In our tests it is 0.7 eV too wide in TiO₂, whose shell is empty, and in LiCoO₂, whose cobalt has no moment, it is 6.5 eV where HSE06 gives 4.2.", "Only its likeliest places were calculated, so a lower one may have been missed. Only the nearest neighbours are listed, so longer bonds may be left out.", "The remaining notes are on the crystal's structure and ground state.", "In a wide-gap oxide of Ti, V, Nb, Ta, Mo or W, the gap in r²SCAN is typically 0 to 15% below the measured edge of absorption, by our tests."], "structure": {"cell": {"a": 5.076, "b": 8.499, "c": 4.702}, "sites": [["Li", "4a", 0, 0, 0], ["Ta", "4c", 0.0564, 0.25, 0.4431], ["O", "4c", 0.3917, 0.25, 0.6924], ["O", "8d", 0.2022, 0.6023, 0.7068]], "relaxed_in": "r²SCAN", "starting_structure": "a calculated one from the Materials Project"}, "values": {"host_band_gap_eV": 5.43, "stable_charges": [1, -1], "transition_levels": [{"charges": "+1/-1", "above_valence_band_eV": 4.69, "below_conduction_band_eV": 0.74}]}, "ground_state": {"method": "r²SCAN", "program": "our DFT code", "energy_above_hull_meV_per_atom": 111, "magnetic_order": "none"}, "notes_on_the_results": {"notes": ["As the Fermi level rises through the gap, the defect's charge goes from +1 to −1. (+1/−1) lies 4.69 eV above the valence-band top and 0.74 eV below the conduction-band bottom. It takes more than one electron at once (negative U), and there the charge 0 lies 0.58 eV higher.", "Counting from the valence-band top, the study from r²SCAN's energies, in HSE06's gap of 4.2 eV, has (+1/−1) at 3.74 eV. That puts (+1/−1) 0.50 eV below HSE06's conduction-band bottom.", "At a charge of +1, it has 1 O at 0.97 Å. At a charge of −1, it has 1 Ta at 1.70 Å, 1 Li at 1.84 Å and 1 O at 1.93 Å.", "The remaining notes are on the crystal's structure and ground state.", "The crystal lies 111 meV per atom above another structure of this formula, a measured one (COD 2101846) in space group R3c."]}, "run_times": {"this_property": ["Our DFT code, r²SCAN DFPT permittivity and Born charges with their ground state (20 atoms, 48 k-points, further k-points of its own for the field's response): 10 s on 16 vCPUs (AMD EPYC).", "Our DFT code, RPA@r²SCAN dielectric matrix at one q-point with its ground state (20 atoms, 4 k-points, 846 empty bands, 150 eV screening cutoff): 29 s on 16 vCPUs (Intel Xeon).", "Our DFT code, DD-RSH-CAM single point (20 atoms, 32 k-points): 65 s on 16 vCPUs (Intel Xeon).", "Our DFT code, r²SCAN single point (20 atoms, 48 k-points): 11 s on 4 vCPUs (AMD EPYC).", "Our DFT code, HSE06 single point (20 atoms, 32 k-points): 26 s on 16 vCPUs (AMD EPYC).", "Our DFT code, r²SCAN single point with band energies (20 atoms, 108 k-points, bands at 4 k-points): 16 s on 4 vCPUs (Intel Xeon Platinum 8488C).", "Our DFT code, r²SCAN DFPT Γ-point phonons, permittivity and Born charges with their ground state (20 atoms, 48 k-points, 192-point k-mesh for the field's response in a reduced basis): 4.0 min on 16 vCPUs (AMD EPYC).", "pydefect, finite-size charge corrections, 19 runs: 2 to 3 s each on 4 vCPUs (AMD EPYC), summing to 44 s.", "Its runs, timed or not, include those on the perfect crystal, and the semilocal search for the defect's structures."]}}